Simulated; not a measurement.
{"formula": "Na2MgPt2O6", "space_group": "C2/m", "property": "effective masses", "method": {"name": "r²SCAN without spin–orbit coupling or phonons, as the bare bands' conductivity masses, averaged over each edge's carriers at 300 K", "program": "The DFT code and BoltzTraP2 26.3.1", "known_error": "We have no test on the edges of a gap that may lie between d levels, whose masses depend strongly on the functional."}, "notes": ["A carrier's mass is the harmonic mean over directions.", "The distance to the next band is the least at one k-point, among the states within 0.1 eV of the edge.", "Spin–orbit coupling on its heavy atoms can change the masses markedly.", "Coordinates of k are in the reciprocal axes of the conventional cell.", "The remaining notes are on the crystal's structure and ground state.", "In our tests on compounds of Rh, Ir, Pd, Pt or Au with oxygen or a halogen, the gap in r²SCAN was typically 30 to 50% narrower than HSE06's, which may itself be too wide."], "structure": {"cell": {"a": 5.277, "b": 9.269, "c": 5.644, "beta": 108.39}, "sites": [["Na", "4g", 0, 0.1653, 0], ["Mg", "2c", 0, 0, 0.5], ["Pt", "4h", 0, 0.3347, 0.5], ["O", "4i", 0.2698, 0, 0.3071], ["O", "8j", 0.2331, 0.1729, 0.694]], "relaxed_in": "r²SCAN", "starting_structure": "a calculated one from the Alexandria database"}, "values": {"electron_mass_mₑ": 1.8, "electron_masses_by_direction_mₑ": {"at 15° from [10−1]": 1.5, "along b": 1.5, "at 11° from [101]": 3.6}, "electron_density_of_states_mass_mₑ": 3.1, "effective_density_of_conduction_states_at_300_K_per_cm3": 1.4e+20, "conduction_bottom_at": "near k = (0.7, 0, −0.32)", "distance_to_the_next_conduction_band_eV": 0.43, "hole_mass_mₑ": 2.1, "hole_masses_by_direction_mₑ": {"at 8° from a": 1.2, "along b": 2.5, "at 8° from the normal to the ab plane": 6.6}, "hole_density_of_states_mass_mₑ": 2.5, "effective_density_of_valence_states_at_300_K_per_cm3": 1e+20, "valence_top_at": "zone-boundary point k = (0, 1, 0)", "distance_to_the_next_valence_band_eV": 0.07}, "ground_state": {"method": "r²SCAN", "program": "dft", "energy_above_hull_meV_per_atom": 0, "magnetic_order": "none"}, "run_times": {"this_property": ["r²SCAN single point with band energies, 2 runs (11 atoms, 80 k-points): 9 s (bands at 1 k-point) and 17 s (bands at 129 k-points) on 4 vCPUs (Intel Xeon).", "r²SCAN single point with band energies, 4 runs (11 atoms, 80 k-points): from 4 s (bands at 250 k-points) to 27 s (bands at 320 k-points) on 16 vCPUs, summing to 58 s.", "BoltzTraP2, band interpolation and Boltzmann transport (11 atoms, 5 bands, 626 irreducible k-points): 14 s on 4 vCPUs (AMD EPYC).", "Together these used 18 vCPU-minutes."]}}